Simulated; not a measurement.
{"formula": "PtSbS", "space_group": "P2_13", "property": "surface energy and work function", "of": {"face": "(2 1 0)", "termination": "S, with S at 0.15 Å and 2 Pt at 0.50 Å beneath it as cut"}, "method": {"name": "r²SCAN on a slab", "program": "dft", "known_error": "In our r²SCAN tests, work functions were 0.2 eV too low on average and up to 0.7 (37 faces of 16 crystals), and five elements' mean surface energies within 21% of measurement; compounds' are untested."}, "notes": ["The surface stress is rough: in our test on one face of a metal, it went from 0.8 to 1.9 N/m with the mesh and the thickness.", "The cut breaks 6.9 Pt–Sb (2.64 Å), 4.6 Pt–S (2.58 Å) and 2.3 Sb–S (2.52 Å) bonds per nm², for the two new faces together.", "The slab is bare and stoichiometric. A learned potential (PET-OMat) chose its cut and starting positions, from which r²SCAN relaxed it. A reconstruction may have been missed, and no other thickness was tried.", "The values leave out spin–orbit coupling."], "structure": {"cell": {"a": 6.244}, "sites": [["Pt", "4a", 0.2572, 0.2572, 0.2572], ["Sb", "4a", 0.6285, 0.6285, 0.6285], ["S", "4a", 0.8619, 0.8619, 0.8619]], "relaxed_in": "r²SCAN", "starting_structure": "a calculated one from the Materials Project", "slab": {"atoms": 48, "thickness_A": 11.2, "surface_cell": {"a": 6.24, "b": 13.96, "gamma": 90.0}}}, "values": {"surface_energy_J_per_m2": 0.64, "work_function_eV": 4.94, "tensile_surface_stress_averaged_over_directions_N_per_m": 1.2, "outer_atoms_move_out_from_slab_middle_A": {"S": -0.25}}, "ground_state": {"method": "r²SCAN", "program": "dft", "energy_above_hull_meV_per_atom": 29, "magnetic_order": "none"}, "notes_on_the_results": {"notes": ["The slab has a gap of 0.11 eV, at whose middle the Fermi level is taken."]}, "run_times": {"this_property": ["The learned potential PET-OMat, first guess at the structure, which DFT may not use (12 atoms): 11 s on 4 vCPUs (AMD EPYC).", "The learned potential PET-OMat, screening and relaxations of candidate slabs, 3 runs (at most 112 atoms): from 77 s (1 face) to 3.5 min (8 faces) on 16 vCPUs (AMD EPYC), summing to 6.3 min.", "r²SCAN relaxation in a fixed cell, 3 runs (cell with vacuum): from 44 s (24 atoms, 36 k-points, 6 steps) to 1.9 min (48 atoms, 18 k-points, 7 steps) on 16 vCPUs (AMD EPYC), summing to 4.0 min.", "r²SCAN single point, 6 runs: from 25 s (12 atoms, 891 k-points) to 86 s (48 atoms, 36 k-points, cell with vacuum) on 16 vCPUs (AMD EPYC), summing to 5.0 min.", "r²SCAN single point with band energies, 2 runs (cell with vacuum): 54 s (24 atoms, 81 k-points, bands at 16 k-points) and 2.0 min (48 atoms, 36 k-points, bands at 14 k-points) on 16 vCPUs (AMD EPYC).", "Together these used 4.9 vCPU-hours.", "These runs were for 3 cuts of its faces together."]}}